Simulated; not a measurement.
{"formula": "CuHg2GaS4", "space_group": "I-4", "property": "point defect", "of": {"defect": "S vacancy"}, "method": {"name": "HSE06 supercell at one k-point, with the atoms held where r²SCAN left them after a search in PBEsol, and corrected for its size", "program": "VASP 6.6.1, with our DFT code for the band gap and the permittivities, and pydefect 0.10.1 for the correction", "known_error": "Seven anion vacancies' levels were 0.5 eV from measured ones on average."}, "notes": ["Charges from +2 to −2 were calculated, in a supercell of 48 atoms whose images lie 10.5 Å apart. There, at one mean-value k-point, away from Γ, VASP relaxed 14 defect structures with PBEsol, and then, with r²SCAN, the best at each charge that the defect held. A relaxation stops, often at its first step in the second functional, once it is predicted to gain under 4 meV more in the first or 8 meV in the second, and that gain is counted. One that runs out of steps may have up to 50 meV left. The size correction (after Kumagai and Oba) uses a static permittivity of 16 to 21 by axis, from our DFT code's perturbation theory with r²SCAN. That functional gives this crystal a direct gap of only 0.18 eV, so the permittivity is a rough one, from a coarse k-mesh that avoids the points of high symmetry.", "Only the nearest neighbours are listed, so longer bonds may be left out.", "The remaining notes are on the crystal's structure and ground state.", "r²SCAN puts Cu's and Ag's filled d levels too high, so such a compound's gap is typically 0.6 to 1.1 eV too narrow, and can close."], "caution": "Some of these results are doubtful; see the notes after them.", "structure": {"cell": {"a": 5.661, "c": 10.972}, "sites": [["Cu", "2a", 0, 0, 0], ["Hg", "2b", 0, 0, 0.5], ["Hg", "2c", 0, 0.5, 0.25], ["Ga", "2d", 0, 0.5, 0.75], ["S", "8g", 0.2075, 0.2506, 0.8758]], "relaxed_in": "r²SCAN", "starting_structure": "a calculated one from the Alexandria database"}, "values": {"host_band_gap_eV": 0.98}, "ground_state": {"method": "r²SCAN", "program": "our DFT code", "energy_above_hull_meV_per_atom": 17, "magnetic_order": "none"}, "notes_on_the_results": {"notes": ["VASP then ran HSE06 on three of the defect's structures and on the perfect cell, with the atoms held. Those are the states that were stable in r²SCAN or might become so, and the hybrid hasn't tested any other charge. The valence-band top is the perfect cell's highest level, moved by r²SCAN's step from its k-point to the true top, and the gap of 1.0 eV is HSE06's by our DFT code. These values leave out spin–orbit coupling, which narrows the ground state's gap by 0.04 eV.", "As the Fermi level rises through the gap, the defect's charge seems to go from +2 to 0. (+2/0) isn't settled: at a charge of +1, not every starting structure settled in the search for a distortion that traps its electron. Whatever that state's energy, the charges +2 and 0 cross 0.56 eV above the valence-band top and 0.42 eV below the conduction-band bottom. The charge of 0 may not be stable at all, since the state at a charge of +1 may lie lower. No negative state was found to be stable in the gap (though the crossing (0/−1) lies only 0.45 eV inside the conduction band).", "Counting from the valence-band top, the study from r²SCAN's energies, in the same gap, has (+2/0) unsettled at 0.37 eV.", "At a charge of +2, its nearest Cu (at first 2.29 Å away) moves about 0.6 Å outwards, its nearest Ga (at first 2.30 Å away) moves about 0.6 Å outwards, and its 2 nearest Hg (at first 2.57 Å away) move about 0.55 Å outwards. At a charge of 0, one Hg atom nearby moves 1.7 Å towards the site, and then has 1 Ga at 2.73 Å, 1 Cu at 3.15 Å, 2 S at 3.19 to 3.22 Å and 1 Hg at 3.25 Å.", "Not every starting structure settled in the search for a distortion that traps an electron at a charge of +2, so a lower state at a charge of +1 may have been missed."]}, "run_times": {"this_property": ["Our DFT code, r²SCAN single point (8 atoms, 4×4×4 k-mesh): 7 s on 4 vCPUs (AMD EPYC).", "Our DFT code, HSE06 single point, 2 runs (8 atoms, 5×5×5 k-mesh): 52 to 75 s each on 16 vCPUs (AMD EPYC).", "Our DFT code, HSE06 single point with band energies (8 atoms, 5×5×5 k-mesh, bands at 3 k-points): 89 s on 16 vCPUs (AMD EPYC).", "Our DFT code, r²SCAN single point with band energies (8 atoms, 5×5×5 k-mesh, bands at 4 k-points): 8 s on 4 vCPUs (AMD EPYC).", "Our DFT code, r²SCAN DFPT permittivity and Born charges with their ground state (8 atoms, 4×4×4 k-mesh): 1.9 min on 16 vCPUs (AMD EPYC).", "Our DFT code, r²SCAN DFPT Γ-point phonons with their ground state (8 atoms, 4×4×4 k-mesh): 7.2 min on 16 vCPUs (AMD EPYC).", "pydefect, finite-size charge corrections, 19 runs: 2 to 4 s each on 4 vCPUs, summing to 48 s.", "Its runs, timed or not, include those on the perfect crystal, and the semilocal search for the defect's structures."]}}